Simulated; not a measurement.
{"property": "binding energies and charge levels of a defect pair", "host": "hafnon, HfSiO₄", "formula": "HfSiO4", "space_group": "I4_1/amd", "defect": "Al on a site of Si next to Al on a site of Si", "symbol": "Al_Si–Al_Si", "method": "The defects' values and the gaps are calculated by DFT, and not measured. The main ones are the hybrid HSE06's, with PBE0's and r²SCAN's beside them where those were obtained. The program is the DFT code, a plane-wave PAW code, at 420 eV, with one mean-value k-point in each supercell. In every functional the cell is held at r²SCAN's lattice, and the host's sites and the distances between them are r²SCAN's. At each charge r²SCAN relaxed many starts in the small cell (sites, bonds made or broken, spins and random moves), and the best of those in the main cell. HSE06 then relaxed the best few at the charges that might be stable, with further starts where a carrier might settle on one atom. PBE0, whose gap is wider, relaxed HSE06's lowest states again. Charged cells have Kumagai and Oba's correction (Phys. Rev. B 89, 195205), by our own code, with the static permittivity. Band edges are the perfect crystal's in the same functional, a hybrid's from a coarse mesh plus r²SCAN's change to a fine one, and they aren't shifted to the measured gap. As a check of the size, r²SCAN's lowest structures were relaxed again in the large cell. There is no spin–orbit coupling, dispersion term or vibrational energy. Each run's spin is collinear and fixed. Open shells with no net spin were tried only on dangling bonds in a covalent crystal, or where some moments had turned over by themselves. Holes on separate anions were mostly tried only with parallel spins, so their net spin is undecided.", "known_error": "Against 60 measured levels of pairs, most of them in Si and none a deep one in an oxide, this method's HSE06 missed by 0.09 eV on average and by at most 0.42, so close levels or spins may be in the wrong order, and 14 of the 60 came out metastable or at or beyond a band's edge. Against 18 measured binding energies HSE06 missed by 0.21 eV on average and by at most 0.74, nearly always binding too strongly. Other functionals' values weren't checked against measurements. Levels in wide-gap oxides and nitrides are probably less sure, since they move with the share of exact exchange. The large cell moved about 95% of r²SCAN's levels and bindings by 0.09 eV or less, though it tends to move a layered host's further. Searching 61 defects again, with three times the random moves, found a lower state in HSE06 for 5 of them, by 0.2 to 0.5 eV, and at 7 of 183 stable charges.", "definitions": "The two parts are nearest neighbours of their kinds of site, and an interstitial lies beside its partner or on an atom beside it. A binding energy is the separate parts' energy less the pair's, so it's positive where they attract. At a fixed charge the parts share it in the cheapest way that their counted states allow, which may leave a hole (h⁺) or an electron (e⁻) to the crystal. At a given Fermi level each has its own stable charge, and electrons come and go at that level. A neutral defect is the lowest of its neutral state and its charged ones with their carriers given to the crystal, at the band's edge or self-trapped. Each charge has the lowest sites, shape and spin that were found for it, so a level may join states on unlike sites. Levels are thermodynamic. Stable charges, structures and unlabelled values are HSE06's. A level at or just beyond an edge is of a localised state, and may lie inside the real gap, above all where HSE06's is too narrow. Another functional's values are for the same charges, from its own valence band, and may lie outside its own gap. They're left out where no such state was obtained in it, or its lowest isn't counted. A state isn't counted if a carrier has over 30% of its weight spread on the far half of the atoms, so shallow, hydrogen-like levels are missing, and such a donor or acceptor shows as charged across the gap. Nor is one in which the host breaks down at an extreme charge, by joining its anions with more holes than the parts bring or by further atoms leaving their sites, though most that have a milder charge's shape do count, as do most pairs with v_O at +2. Such states weren't searched in full. A state's energy is its cell's less the perfect cell's, with its electrons exchanged at the valence band's top and no reservoir for its atoms. Its nearest atoms are in Å from its middle. An atom's moment is the spin in its share of the cell, which can be a neighbour's dangling bond's. A small v is a vacancy.", "notes_with_values_in_HSE06_unless_they_name_another_method": ["Some of these results are doubtful; see the notes after them."], "band_gap_eV": {"HSE06": 7.24, "PBE0": 8.02, "r2SCAN": 6.0}, "binding_energies": {"at_fixed_charge": [{"reaction": "Al_Si(+1) + Al_Si(+1) → Al_Si–Al_Si(+2)", "binding_eV": {"HSE06": 0.91, "PBE0": 0.9}}, {"reaction": "Al_Si(0) + Al_Si(+1) → Al_Si–Al_Si(+1)", "doubt": "Undecided, since in HSE06 it would move by -1.0 eV with the rearranged states that aren't counted.", "binding_eV": {"HSE06": 1.09, "PBE0": 1.09}}, {"reaction": "Al_Si(0) + Al_Si(0) → Al_Si–Al_Si(0)", "binding_eV": {"HSE06": 0.85, "PBE0": 0.85, "r2SCAN": 0.02, "r2SCAN_in_the_large_cell": -0.02}}, {"reaction": "Al_Si(-1) + Al_Si(-1) → Al_Si–Al_Si(-2)", "binding_eV": {"HSE06": -0.25, "PBE0": -0.25, "r2SCAN": -0.25, "r2SCAN_in_the_large_cell": -0.26}}], "by_fermi_level_in_HSE06": [{"fermi_level": "the valence band's top", "reaction": "Al_Si(+1) + Al_Si(+1) → Al_Si–Al_Si(+2)", "doubt": "Undecided, since in HSE06 it would move by -2.1 eV with the rearranged states that aren't counted.", "binding_eV": {"HSE06": 0.91}}, {"fermi_level": "mid-gap", "reaction": "Al_Si(-1) + Al_Si(-1) → Al_Si–Al_Si(-2)", "binding_eV": {"HSE06": -0.25}}, {"fermi_level": "the conduction band's bottom", "reaction": "Al_Si(-1) + Al_Si(-1) → Al_Si–Al_Si(-2)", "binding_eV": {"HSE06": -0.25}}], "between_neutral_defects_in_HSE06": {"binding_eV": {"HSE06": 0.85}, "with_their_carriers_in_the_crystal": []}}, "stable_charges_in_HSE06": [2, 1, 0, -2], "charge_transition_levels": [{"transition": "(+2/+1)", "above_valence_band_eV": {"HSE06": 0.01, "PBE0": 0.39}, "below_conduction_band_in_HSE06_eV": 7.23}, {"transition": "(+1/0)", "above_valence_band_eV": {"HSE06": 0.44, "PBE0": 0.82, "r2SCAN": -0.11, "r2SCAN_in_the_large_cell": -0.05}, "below_conduction_band_in_HSE06_eV": 6.81}, {"transition": "(0/-2)", "above_valence_band_eV": {"HSE06": 1.19, "PBE0": 1.58, "r2SCAN": 0.28, "r2SCAN_in_the_large_cell": 0.29}, "below_conduction_band_in_HSE06_eV": 6.05}], "levels_of_metastable_charges_between": [{"transition": "(0/-1)", "above_valence_band_eV": {"HSE06": 1.43, "r2SCAN": 0.09}, "below_conduction_band_in_HSE06_eV": 5.81}, {"transition": "(-1/-2)", "above_valence_band_eV": {"HSE06": 0.96, "r2SCAN": 0.48}, "below_conduction_band_in_HSE06_eV": 6.28}], "parts_alone": {"Al_Si": {"stable_charges_in_HSE06": [1, 0, -1], "charge_transition_levels": [{"transition": "(+1/0)", "above_valence_band_eV": {"HSE06": 0.19, "PBE0": 0.58}, "below_conduction_band_in_HSE06_eV": 7.05}, {"transition": "(0/-1)", "above_valence_band_eV": {"HSE06": 0.64, "PBE0": 1.03, "r2SCAN": 0.15, "r2SCAN_in_the_large_cell": 0.17}, "below_conduction_band_in_HSE06_eV": 6.6}]}}, "states": [{"method": "HSE06", "charge": 2, "stable_for_fermi_levels_eV": [0.0, 0.01], "net_spin_μB": 2, "structure": "One Al lies on a 4-fold site of Si, with 4 O at 1.69 to 1.85 Å. One Al lies on a 4-fold site of Si, with 4 O at 1.67 to 1.79 Å. Those two atoms are 3.36 Å apart. Of the host's other atoms, these have drawn together: O–O from 2.83 to 1.44 Å. Of the host's other atoms, these have drawn apart: O–Hf from 2.26 to 3.26 Å. Its largest moments, in μB, are 0.58 on O, 0.49 on O, 0.47 on O and 0.38 on O.", "energy_eV": {"HSE06": 202.407}, "of_which_Kumagai_Oba_correction_eV": 0.471, "nearest_atoms": ["Al -0.17 -1.53 0.68", "Al 0.17 1.53 -0.68", "O 1.34 1.92 0.45", "O -1.25 -1.73 -0.60", "O 0.08 -2.71 1.87", "O -1.20 1.51 0.38", "O -0.22 -0.08 1.61", "O -0.04 2.64 -2.02", "O 0.62 -0.06 -1.36", "O 1.18 -1.08 -0.51", "O -1.75 1.67 -3.06"], "next_state_found": {"method": "HSE06", "higher_by_eV": {"HSE06": 1.33}, "net_spin_μB": 0, "structure": "One Al lies on a 4-fold site of Si, with 4 O at 1.70 to 1.86 Å. One Al lies on a 4-fold site of Si, with 4 O at 1.72 Å. Those two atoms are 3.74 Å apart. Of the host's other atoms, these have drawn together: O–O from 2.83 to 1.45 Å."}}, {"method": "HSE06", "charge": 1, "stable_for_fermi_levels_eV": [0.01, 0.44], "net_spin_μB": 1, "structure": "One Al lies on a 4-fold site of Si, with 4 O at 1.69 to 1.85 Å. One Al lies on a 4-fold site of Si, with 4 O at 1.68 to 1.83 Å. Those two atoms are 3.48 Å apart. Of the host's other atoms, these have drawn together: O–O from 2.83 to 1.45 Å. Of the host's other atoms, these have drawn apart: O–Hf from 2.26 to 3.21 Å. Its largest moments, in μB, are 0.53 on O and 0.41 on O.", "energy_eV": {"HSE06": 202.42}, "of_which_Kumagai_Oba_correction_eV": 0.115, "nearest_atoms": ["Al -0.19 -1.58 0.70", "Al 0.19 1.58 -0.70", "O 1.33 1.82 0.51", "O -1.28 -1.81 -0.57", "O 0.05 -2.79 1.88", "O 0.01 2.67 -2.01", "O -0.26 -0.18 1.68", "O -1.19 1.46 0.38", "O 0.57 -0.08 -1.34", "O 1.14 -1.10 -0.49"], "next_state_found": {"method": "HSE06", "higher_by_eV": {"HSE06": 0.13}, "net_spin_μB": 1, "structure": "One Al lies on a 4-fold site of Si, with 4 O at 1.68 to 1.84 Å. One Al lies on a 4-fold site of Si, with 4 O at 1.69 to 1.86 Å. Those two atoms are 3.60 Å apart. Of the host's other atoms, these have drawn together: O–O from 2.83 to 1.45 Å. Of the host's other atoms, these have drawn apart: O–Hf from 2.26 to 3.21 Å. Its largest moments, in μB, are 0.79 on O."}}, {"method": "HSE06", "charge": 0, "stable_for_fermi_levels_eV": [0.44, 1.19], "net_spin_μB": 0, "structure": "One Al lies on a 4-fold site of Si, with 4 O at 1.70 to 1.86 Å. One Al lies on a 4-fold site of Si, with 4 O at 1.69 to 1.86 Å. Those two atoms are 3.52 Å apart. Of the host's other atoms, these have drawn together: O–O from 2.83 to 1.45 Å. Of the host's other atoms, these have drawn apart: O–Hf from 2.26 to 3.17 Å.", "energy_eV": {"HSE06": 202.855}, "of_which_Kumagai_Oba_correction_eV": 0, "nearest_atoms": ["Al -0.13 -1.60 0.71", "Al 0.13 1.60 -0.71", "O 1.34 1.71 0.46", "O -0.02 -0.41 1.91", "O -1.24 -1.80 -0.56", "O -1.19 1.56 0.36", "O 0.09 -2.91 1.79", "O 0.06 2.66 -2.06", "O 1.16 -1.09 -0.53", "O 0.57 -0.08 -1.38", "Hf 0.06 1.61 2.23", "Hf 0.05 -1.66 3.66"], "next_state_found": {"method": "HSE06", "higher_by_eV": {"HSE06": 0.75}, "net_spin_μB": 2, "structure": "One Al lies on a 4-fold site of Si, with 4 O at 1.69 to 1.76 Å. One Al lies on a 4-fold site of Si, with 4 O at 1.70 to 1.79 Å. Those two atoms are 3.55 Å apart. Its largest moments, in μB, are 0.70 on O, 0.62 on O and 0.58 on O."}}, {"method": "HSE06", "charge": -1, "stable_for_fermi_levels_eV": null, "net_spin_μB": 1, "structure": "One Al lies on a 4-fold site of Si, with 4 O at 1.70 to 1.81 Å. One Al lies on a 4-fold site of Si, with 4 O at 1.72 to 1.73 Å. Those two atoms are 3.70 Å apart. Its largest moments, in μB, are 0.81 on O.", "energy_eV": {"HSE06": 204.281}, "of_which_Kumagai_Oba_correction_eV": 0.146}, {"method": "HSE06", "charge": -2, "stable_for_fermi_levels_eV": [1.19, 7.24], "net_spin_μB": 0, "structure": "One Al lies on a 4-fold site of Si, with 4 O at 1.72 to 1.73 Å. One Al lies on a 4-fold site of Si, with 4 O at 1.72 to 1.73 Å. Those two atoms are 3.60 Å apart.", "energy_eV": {"HSE06": 205.237}, "of_which_Kumagai_Oba_correction_eV": 0.555, "nearest_atoms": ["Al 0.00 -1.64 0.74", "Al 0.00 1.64 -0.74", "O -1.26 -1.64 -0.44", "O 1.26 1.64 0.44", "O 1.26 -1.64 -0.44", "O -1.26 1.64 0.44", "O 0.00 -0.41 1.94", "O 0.00 0.41 -1.94", "O 0.00 2.90 -1.92", "O 0.00 -2.90 1.92"]}, {"method": "HSE06", "charge": -3, "stable_for_fermi_levels_eV": null, "net_spin_μB": 1, "structure": "One Al lies on a 4-fold site of Si, with 4 O at 1.72 to 1.73 Å. One Al lies on a 4-fold site of Si, with 4 O at 1.72 to 1.73 Å. Those two atoms are 3.60 Å apart. Its largest moments, in μB, are 0.64 on Hf.", "energy_eV": {"HSE06": 212.836}, "of_which_Kumagai_Oba_correction_eV": 1.131}, {"method": "HSE06", "charge": -4, "stable_for_fermi_levels_eV": null, "net_spin_μB": 0, "structure": "One Al lies on a 4-fold site of Si, with 4 O at 1.78 to 1.84 Å and 1 Si at 2.40 Å. One Al lies on a 4-fold site of Si, with 4 O at 1.72 to 1.73 Å. Those two atoms are 3.62 Å apart. Of the host's other atoms, these have drawn apart: Si–O from 1.62 to 2.73 Å.", "energy_eV": {"HSE06": 220.369}, "of_which_Kumagai_Oba_correction_eV": 2.013}], "search": {"charges_tried": [-4, -3, -2, -1, 0, 1, 2], "r2SCAN_relaxations_in_the_small_cell": 278, "r2SCAN_relaxations_in_the_main_cell": 29, "HSE06_relaxations": 33}, "host_crystal": {"lattice": "relaxed in r²SCAN", "primitive_cell_Å": ["3.2908 3.2908 2.9857", "-3.2908 -3.2908 2.9857", "3.2908 -3.2908 -2.9857"], "atoms_Å": ["Hf 0.0000 -1.6454 0.7464", "Hf 3.2908 -1.6454 2.2393", "Si 3.2908 -1.6454 -0.7464", "Si 0.0000 -1.6454 3.7321", "O 3.2908 -2.8605 -1.8219", "O 0.0000 -0.4302 4.8076", "O 1.2151 -1.6454 2.6566", "O 2.0756 -1.6454 0.3291", "O 0.0000 -3.7210 1.1637", "O 3.2908 0.4302 1.8219", "O -1.2151 -1.6454 2.6566", "O 4.5059 -1.6454 0.3291"], "static_permittivity_in_r2SCAN_xx_yy_zz": [11.6, 11.6, 11.6], "supercells": {"small": {"atoms": 96, "nearest_image_Å": 11.1}, "main": {"atoms": 180, "nearest_image_Å": 13.7, "matrix": [[3, 1, 1], [-1, 0, 2], [-2, -3, -2]], "k_point": [0.23, -0.23, 0.25]}, "large": {"atoms": 360, "nearest_image_Å": 15.9}}}, "notes_on_the_results": {"notes_with_values_in_HSE06_unless_they_name_another_method": ["Al_Si–Al_Si(+2) has more bonds between the host's anions than at -2, so its further holes may be held by the rearranged host as much as by the defect.", "Al_Si–Al_Si(+1) has more bonds between the host's anions than at -2, so its further holes may be held by the rearranged host as much as by the defect.", "Al_Si–Al_Si(+2) has a state in which atoms of the host have joined or left their sites to take the further holes, which isn't counted. It would lie under the less positive charges for a Fermi level below 0.87 eV. The state that is given lies 1.29 eV above it.", "Al_Si(-5) has a state in which atoms of the host have left their sites to take the further electrons, which isn't counted. It would lie under the more positive charges for a Fermi level above 7.18 eV.", "Al_Si(-4) has a state in which atoms of the host have left their sites to take the further electrons, which isn't counted. It would lie under the more positive charges for a Fermi level above 7.15 eV.", "Al_Si(+2) has a state in which atoms of the host have joined or left their sites to take the further holes, which isn't counted. It would lie under the less positive charges for a Fermi level below 0.84 eV."]}, "run_times": ["search of many r²SCAN relaxations, four at a time, in the small cell, 8 runs (96 atoms): 1,052 to 1,847 s each on 16 vCPUs (AMD EPYC).", "r²SCAN relaxation, in the main cell, 30 runs: 76 to 562 s each on 8 vCPUs (AMD EPYC, Intel Xeon).", "HSE06 band edges, in the primitive cell (12 atoms): 20 s on 32 vCPUs (AMD EPYC).", "r²SCAN band edges, in the primitive cell, 2 runs (12 atoms): 6 to 15 s each on 32 vCPUs (AMD EPYC).", "HSE06 relaxation, in the main cell, 34 runs: 7 to 42 s each on one H100.", "r²SCAN relaxation, in the large cell, 5 runs: 5 to 14 s each on one H100.", "PBE0 relaxation, in the main cell, 5 runs: 6 to 12 s each on one H100.", "PBE0 band edges, in the primitive cell (12 atoms): 15 s on 32 vCPUs (AMD EPYC)."]}